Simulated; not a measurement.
{"formula": "Tm2Fe12P7", "space_group": "P-6", "property": "relaxed structure and formation energy", "method": {"name": "r²SCAN", "program": "our DFT code", "known_error": "On magnetic metals in our tests, it missed measured formation enthalpies by 0.08 eV per atom and volumes by 2% on average. Its competing phases and elements may have used any of our builds. Put on one zero, their energies agreed within 0.13 meV per atom in nine of ten, but about one magnetic run in fifty ended in another state."}, "notes": ["The hull is built from a list of measured and predicted phases of these elements, in the same method. Most of those were relaxed by a learned potential and then loosely by DFT, which in a few left the potential's cell as it was.", "The states at the Fermi level are averaged over about 0.1 eV.", "A label such as Tm1 counts that element's sites, in the structure's order.", "Our list of phases has no other structure of this formula, so none was compared.", "Tm is calculated as trivalent, with its 4f electrons held in the core, so their moment and levels are left out. Its PAW file is pslibrary's, regenerated with an added f projector that was set by agreement with VASP.", "Holding 4f in the core leaves false steps in formation energy from one lanthanide to the next. The energy above the hull mostly cancels these steps. r²SCAN puts the magnetic metals Cr, Fe and Co too low in energy beside many of their compounds, so one that has been made can seem unstable, most of all where that element is among its competing phases. In our tests, the formation energies of CoSb, Co₂P, Zr₂Co, HfCo₂, FeGe, FeSi and Cr₃Si lay about 0.1 to 0.2 eV per atom above measured ones, but those of Pt's alloys with Cr or Fe (CrPt₃, FePt, FePt₃ and Fe₃Pt) lay about as far below. A frozen 4f shell overstates the lanthanides' contraction.", "r²SCAN can give a metal moments that are too large, or that the real one lacks, and can choose the wrong order."], "caution": "Some of these results are doubtful; see the notes after them.", "values": {"formation_energy_eV_per_atom": -0.571, "energy_above_hull_meV_per_atom": 25, "band_gap_eV": 0.0, "states_at_fermi_level_per_eV_per_atom": 0.52, "unenhanced_sommerfeld_coefficient_mJ_per_K2_per_mol_of_atoms": 1.23, "density_g_per_cm3": 7.84, "volume_Å3_per_atom": 12.36, "magnetic_order_without_4f_moments": "antiferromagnetic", "kind_of_order_is_decided_in_this_method": false, "net_moment_without_4f_moments_μB_per_formula_unit": 0.0, "dimensions_of_bonding": 3, "is_polar": false, "nearest_neighbours_Å": {"Fe–P": 2.18, "Tm–P": 2.81}, "neighbours": {"Tm1": "6 P at 2.82 Å, 12 Fe (6 at 3.01, 3 at 3.15 and 3 at 3.18 Å) and 2 Tm at 3.54 Å [TmP₆ trigonal prism]", "Tm2": "6 P at 2.81 Å, 9 Fe (6 at 3.00 and 3 at 3.12 Å) and 2 Tm at 3.54 Å [TmP₆ trigonal prism]", "Fe1 and Fe3": "4 P at 2.27 to 2.35 Å, 5 Fe at 2.55 to 2.79 Å and 3 Tm at 3.00 to 3.18 Å [FeP₄ tetrahedron, angles 99 to 114°]", "Fe2": "4 P (1 at 2.18, 1 at 2.22 and 2 at 2.26 Å), 7 Fe at 2.58 to 2.69 Å and 1 Tm at 3.15 Å [FeP₄ tetrahedron, angles 99 to 115°]", "Fe4": "5 P (1 at 2.34, 2 at 2.48 and 2 at 2.51 Å) and 7 Fe at 2.65 to 2.79 Å", "P1": "9 Fe (3 at 2.18 and 6 at 2.48 Å) [PFe₉ tricapped trigonal prism]", "P2": "7 Fe at 2.22 to 2.51 Å and 2 Tm at 2.81 Å", "P3": "7 Fe at 2.26 to 2.34 Å and 2 Tm at 2.82 Å"}, "lowest_mixture_of_other_formulas": [{"formula": "Fe3P", "space_group": "I-4", "share_of_atoms": 0.667, "formation_energy_eV_per_atom": -0.264, "structure_is_from": "the Materials Project"}, {"formula": "TmP", "space_group": "Fm-3m", "share_of_atoms": 0.191, "formation_energy_eV_per_atom": -1.869, "structure_is_from": "the Materials Project"}, {"formula": "FeP", "space_group": "Pnma", "share_of_atoms": 0.143, "formation_energy_eV_per_atom": -0.45, "structure_is_from": "the Materials Project"}], "energy_above_that_mixture_meV_per_atom": 25}, "structure": {"cell": {"a": 9.205, "c": 3.536}, "sites": [["Tm", "1a", 0, 0, 0], ["Tm", "1d", "1/3", "2/3", 0.5], ["Fe", "3j", 0.0961, 0.3834, 0], ["Fe", "3j", 0.3942, 0.2222, 0], ["Fe", "3k", 0.0581, 0.7697, 0.5], ["Fe", "3k", 0.5406, 0.1153, 0.5], ["P", "1e", "2/3", "1/3", 0], ["P", "3j", 0.0766, 0.6202, 0], ["P", "3k", 0.2621, 0.055, 0.5]], "relaxed_in": "r²SCAN", "before_relaxation": {"source": "a calculated one from the Materials Project", "space_group": "P-6", "cell": {"a": 9.132, "c": 3.578}, "sites": [["Tm", "1a", 0, 0, 0], ["Tm", "1d", "1/3", "2/3", 0.5], ["Fe", "3j", 0.0939, 0.3789, 0], ["Fe", "3j", 0.3934, 0.2198, 0], ["Fe", "3k", 0.0679, 0.7734, 0.5], ["Fe", "3k", 0.5446, 0.1126, 0.5], ["P", "1e", "2/3", "1/3", 0], ["P", "3j", 0.0756, 0.6236, 0], ["P", "3k", 0.26, 0.0624, 0.5]]}}, "notes_on_the_results": {"notes": ["DFT reaches this structure both by itself and after a learned potential has taken the relaxation's first steps. No distortion of lower symmetry was looked for, except any that an order of spins or orbitals brings, so the crystal may be unstable against one.", "Through its 6 P, each Tm shares faces with 2 Tm, edges with 12 Fe, and corners with 18 Fe. Through their 4 P, Fe1 and Fe3 each share edges with 3 Tm and 5 Fe, and corners with 2 Tm and 14 Fe (Fe–P–Fe 99 to 145°). Through its 4 P, Fe2 shares edges with 1 Tm and 7 Fe, and corners with 4 Tm and 12 Fe (Fe–P–Fe 103 to 145°). Through its 5 P, Fe4 shares edges with 1 Tm and 11 Fe, and corners with 4 Tm and 12 Fe (Fe–P–Fe 114 to 139°).", "The formation energy is relative to hcp Tm (taken without spin, though weak 5d moments would lower that metal by about 25 meV per atom in r²SCAN with 4f frozen), ferromagnetic bcc Fe and black P (measured enthalpies usually start from red P or else from white P, which lies higher).", "The magnetic order is undecided, since the lowest states are too close to rank with confidence.", "In its magnetic order, a distortion strains the crystal by up to 0.4% and shifts atoms by up to 0.05 Å, which is averaged out in the structure that is given."]}, "run_times": {"relaxation_and_ground_state": ["The learned potential PET-OMat, first guess at the structure, which DFT may not use (21 atoms): 10 s on 4 vCPUs (AMD EPYC).", "Our DFT code, r²SCAN single point, 2 runs (21 atoms, 63 k-points, spin-polarised): 48 to 49 s each on 4 vCPUs (AMD EPYC).", "Our DFT code, r²SCAN single point, 110 runs: from 8 s (21 atoms, 275 k-points, light settings) to 5.1 min (21 atoms, 275 k-points, spin-polarised, light settings) on 16 vCPUs (AMD EPYC), summing to 2.7 h.", "Our DFT code, r²SCAN relaxation, with its SCF unconverged (21 atoms, 275 k-points, spin-polarised, 1 step): 5.6 min on 16 vCPUs (AMD EPYC).", "Our DFT code, r²SCAN relaxation, 2 runs (21 atoms, spin-polarised): 13 min (176 k-points, 13 steps) and 58 min (275 k-points, 18 steps) on 16 vCPUs (AMD EPYC).", "Our DFT code, r²SCAN relaxation, 14 runs (spin-polarised): from 23 s (21 atoms, 72 k-points, 3 steps) to 4.7 min (21 atoms, 176 k-points, 13 steps) on 16 vCPUs (AMD EPYC), summing to 35 min.", "Our DFT code, r²SCAN single point, with its SCF unconverged, 8 runs (21 atoms, 275 k-points, spin-polarised, light settings): 6.8 to 11 min each on 16 vCPUs (AMD EPYC), summing to 69 min.", "Our DFT code, r²SCAN single point, 9 runs (21 atoms, 275 k-points, spin-polarised, light settings): 3.3 to 7.8 min each on 32 vCPUs (AMD EPYC), summing to 47 min.", "Our DFT code, r²SCAN single point, 5 runs (21 atoms, spin-polarised, light settings): from 3.7 min (275 k-points) to 6.3 min (396 k-points) on 16 vCPUs (AMD EPYC), summing to 24 min.", "Our DFT code, r²SCAN single point with band energies (42 atoms, 252 k-points, bands at 148 k-points, spin-polarised): 7.8 min on 16 vCPUs (AMD EPYC).", "Together these used 125 vCPU-hours."]}}